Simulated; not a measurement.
{"film": "amorphous In–Ga–Zn oxide (In:Ga:Zn = 1:3:2)", "defect": "one added H", "method": "Plane-wave PAW DFT in VASP 6.6.1, with the potentials In_d, Ga_d_GW, Zn, O and H, at 450 eV, in a periodic amorphous cell of about 72 metal atoms, made self-consistent at the one k-point (¼, ¼, ¼). Each run begins with a rough one in PBEsol, which in a charged cell gives a BRMIX warning, as it starts from neutral atoms. Every run is a single point at a structure that r²SCAN relaxed in our DFT code, in a cell that a learned potential had quenched. A defect's structure is a minimum from a search about one site. It needn't be the lowest there, nor its charge the stable one. The cell has one defect for about 100 O, and a uniform background cancels any charge. Its O are matched to the perfect film's by the least movement, which also names any vacant site, and a distance from the defect is from the nearest of that site and its H. r²SCAN and LAK are meta-GGAs, and HSE06 is a screened hybrid. A shift is a core electron's binding energy, as XPS sees it, less its element's mean in the perfect cell. An initial-state shift has no hole, and is that of the depth of r²SCAN's 1s level, for the metals too. A shift with the hole comes from the cost in total energy of taking an electron from one atom's O 1s, In 3d, Ga 2p or Zn 2p shell and out of the cell, while the valence electrons relax, without spin, and the atoms and the other core electrons are held. That cost less the 1s level's depth is set against its mean over eight O, or two atoms of that metal, drawn at random from the perfect cell, and the difference is added to the initial-state shift. A defect's cell is aligned with the perfect one on the levels of the half of the atoms that lie furthest from the defect. The atoms described are any hydroxyl's O, the nearest metal to any H on metal and, where electrons are trapped, the nearby metal or pair of metals whose spheres gain most s electrons in r²SCAN. Beside an H, those must also match the metals that hold the electrons in our DFT code. If that leaves no O or no metal, the most changed one is added, which is that within 4 Å whose 1s level the defect moves most, up or down. In, Ga and Zn count as bonded to O within 2.65, 2.35 and 2.5 Å, and to H within 2.45, 2.2 and 2.25, and H to O within 1.3.", "film's_making": "The film is modelled by 8 cubic, periodic and stoichiometric cells of 168 atoms, with no surface and no hydrogen of their own. A learned potential cooled each from a melt, at 10 K/ps from 1,900 to 700 K, at no pressure. r²SCAN relaxed the cells to zero pressure, though a cube keeps a shear stress of about 1 GPa, and aged them: it put a vacancy (neutral, and +2) or a proton at each O, or a hydride beside each metal atom, relaxed, undid that and relaxed again, and kept any form that was over 0.04 eV lower with no O–O or metal–metal bond. A wider search can still find lower ones. A sputtered or ALD film isn't made so, and its structure may differ.", "known_errors": "An initial-state shift can have the wrong sign beside a defect: in our first 450 or so defects, r²SCAN's hole added 0.4 to 1.0 eV at a hydroxyl, and took 0.3 to 1.0 eV from a metal with trapped electrons, 0.2 ± 0.1 from a hydride's metal and 0.1 ± 0.2 from an O beside a vacancy. Beside a charged defect that was alone, with no free carriers, the shifts would be roughly 0.2 eV higher for each positive charge and lower for each negative one, which can be 100% of them, and that isn't added. The few drawn atoms leave the zero of the shifts with a hole unsure by about 0.04 eV, or 8% of a shift of 0.5 eV. In five defects' cells, a cutoff of 600 eV or four k-points moved r²SCAN's shifts by at most 0.01 eV, or 2% of their mean size. Between gases, such shifts were within about 5% of those of PySCF with all electrons, though each metal had only two or three gases. No larger cell was tried, and no second code has repeated a film.", "lab_check": "Against hydroxyls' measured O 1s shifts in eight crystalline hydroxides and oxyhydroxides, r²SCAN's were 14% (0.16 eV) off on average, mostly too small, which passes our bar of 25%. LAK's and HSE06's were 12% off. In amorphous InGaZnO₄, ZnGa₂O₄ and ZnAl₂O₄, seven separations of O 1s from a metal's line, less the same in that metal's own oxide, were 92% (0.23 eV) off in r²SCAN, which misses that bar, though the sources themselves scatter by 0.1 to 0.3 eV. The shifts of metal–metal bonds in GaSe and InSe had the right sign and were 33% too small, but are too few for a test. No shift at a vacancy or a hydride was checked.", "series": "XPS shifts: added H atoms in amorphous In–Ga–Zn oxide (In:Ga:Zn = 1:3:2)", "cell": {"name": "cell 3, site 142", "atoms_with_no_defect": "In12 Ga36 Zn24 O96", "side_Å": 12.78, "film's_density_g/cm³": 5.48}, "charge": "−1", "hydrogen_is": "H on metal", "atoms_within_4_Å_of_the_defect_or_described_below,_by_their_numbers_in_this_cell,_xyz_in_Å": "H 168: 0.00 0.00 0.00; In 9: -1.34 -0.42 -1.00; Zn 71: 0.98 0.85 1.41; Ga 31: 1.01 -2.04 0.05; O 83: 1.09 -1.14 1.69; O 152: 1.33 -1.41 -1.73; O 147: 0.36 2.52 0.53; O 137: 0.54 1.44 -2.34; Ga 14: -0.31 2.60 -1.14; O 129: -1.95 1.69 -1.28; O 115: -0.63 -2.85 -0.11; O 142: -2.89 -0.95 0.25; O 93: 2.96 0.43 1.00; O 153: -1.66 1.40 2.36; In 10: 2.44 0.40 -2.13; O 95: -1.72 -0.43 -3.03; Ga 36: 3.02 -1.26 1.95; In 11: -3.29 0.00 2.11; O 88: 2.64 -2.89 0.39; Ga 41: -0.34 0.73 -3.89; O 86: 1.68 2.05 2.97; O 125: -1.84 -1.01 3.40", "about_this_form": ["This form came from a search for H on metal, which usually isn't the lowest at this charge: in r²SCAN a hydroxyl beside a metal–metal bond is often lower."], "atoms": [{"line": "O 1s of atom 88", "is": "the most changed O within 4 Å", "neighbours_(and_how_many_O_each_metal_has)": "Ga at 1.86 Å (4 O), Ga at 1.91 Å (4 O), Zn at 1.98 Å (4 O), Ga at 2.29 Å (6 O)", "from_the_defect_Å": 3.93, "in_the_perfect_film": "Ga at 1.85 Å (4 O), Ga at 1.95 Å (4 O), Ga at 2.11 Å (5 O), Zn at 2.12 Å (4 O)", "moved_from_there_Å": 0.17, "initial-state_shift_in_r²SCAN_eV": -0.05, "of_which_the_change_from_the_perfect_film_eV": -0.83, "shift_with_the_hole_eV": {"r²SCAN": 0.08, "LAK": 0.05, "HSE06": 0.06}}, {"line": "In 3d of atom 9", "is": "the nearest metal to an H on metal", "neighbours": "O at 2.05, 2.06 and 2.21 Å; H at 1.73 Å; nearest metal Ga at 3.05 Å", "from_the_defect_Å": 1.73, "in_the_perfect_film": "O at 2.06, 2.07, 2.10, 2.13 and 2.55 Å; nearest metal Ga at 2.93 Å", "moved_from_there_Å": 0.19, "initial-state_shift_in_r²SCAN_eV": 0.47, "of_which_the_change_from_the_perfect_film_eV": 0.15, "shift_with_the_hole_eV": {"r²SCAN": 0.19, "LAK": 0.21, "HSE06": 0.24}}], "other_atoms_within_4_Å": {"columns": "the atom (and its neighbours), its distance from the defect in Å, its initial-state shift in r²SCAN, and the change in that from the perfect film, in eV", "rows": ["Zn 71 (4 O and 1 H, was 4 O) 1.91 0.21 0.18", "Ga 31 (4 O) 2.28 0.11 -0.05", "O 83 (Ga2Zn, was InGaZn) 2.31 -0.56 -0.51", "O 152 (InGa2) 2.60 0.31 0.08", "O 147 (GaZn2) 2.60 -0.23 -0.04", "O 137 (InGa2, was In2Ga2) 2.80 0.19 -0.23", "Ga 14 (4 O) 2.86 0.07 -0.09", "O 129 (InGa2) 2.88 0.16 -0.01", "O 115 (In2Ga) 2.92 0.21 0.16", "O 142 (In2GaZn) 3.05 0.10 0.13", "O 93 (In2GaZn) 3.16 -0.72 -0.60", "O 153 (InGaZn) 3.21 -0.08 0.08", "In 10 (5 O) 3.26 0.11 -0.04", "O 95 (In2GaZn) 3.51 0.27 0.01", "Ga 36 (6 O, was 4 O) 3.80 -0.21 -0.50", "In 11 (5 O) 3.90 0.27 0.07", "Ga 41 (5 O) 3.97 0.01 -0.03", "O 86 (InGaZn3) 3.98 -0.26 -0.14", "O 125 (InGa2) 4.00 -0.29 0.04"]}, "initial-state_shifts_in_r²SCAN_of_the_cell's_96_O": {"mean_change_from_the_perfect_film_of_the_13_within_4_Å_eV": -0.14, "greatest_eV": {"here": 0.8, "at_the_same_sites_in_the_perfect_film": 0.83}, "number_over_+0.8_eV": {"here": 0, "at_the_same_sites_in_the_perfect_film": 1}}, "rough_addition_to_the_shifts_beside_the_defect_if_it_were_alone,_with_no_background_or_free_carriers,_as_a_point_charge_in_the_film's_calculated_static_permittivity_eV": -0.23, "mean_seconds_for_one_hole_on_16_vCPUs,_with_the_last_two_starting_from_r²SCAN's_orbitals": {"the start in PBEsol": 249, "r²SCAN": 440, "LAK": 388, "HSE06": 2532}, "run_times": ["r²SCAN ground state, with core levels and field gradients, in VASP, 2 runs (168 to 169 atoms): 757 to 801 s each on 16 vCPUs (AMD EPYC, Intel Xeon).", "single points with a core hole in r²SCAN, then LAK, then HSE06, in VASP, 2 runs (169 atoms): 3,412 to 3,808 s each on 16 vCPUs (Intel Xeon).", "LAK ground state, with core levels and field gradients, in VASP (169 atoms): 548 s on 16 vCPUs (AMD EPYC).", "HSE06 ground state, with core levels and field gradients, in VASP (169 atoms): 3,533 s on 16 vCPUs (AMD EPYC)."]}